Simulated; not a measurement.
{"formula": "Cs2SrYbSb2", "space_group": "P-4m2", "property": "band gap", "method": {"name": "HSE06, without phonons or spin–orbit coupling, but for the values that name the coupling", "program": "dft", "known_error": "In our tests on two compounds of divalent ytterbium, HSE06's gap without spin–orbit coupling was 0.3 and 0.85 eV narrower than the measured one."}, "notes": ["The change that spin–orbit coupling makes to the gap is from HSE06 made self-consistent with it.", "HSE06 puts ytterbium's filled 4f levels too high, so a gap that starts from them is too narrow, and far too narrow with the coupling.", "The remaining notes are on the crystal's structure and ground state.", "r²SCAN binds trivalent Yb too weakly, by about 0.6 eV for each Yb atom beyond its usual error, and divalent YbCl₂ by 0.4, in our tests against measurement.", "r²SCAN puts ytterbium's filled 4f states too high, so the real gap may be much wider than r²SCAN's."], "values": {"band_gap_eV": 1.9, "gap_type": "indirect", "valence_top_at": "M", "conduction_bottom_at": "Γ", "least_direct_gap_eV": 1.99, "least_direct_gap_at": "Γ", "band_gap_with_spin_orbit_eV": 1.41, "gap_type_with_spin_orbit": "indirect, but nearly direct", "least_direct_gap_with_spin_orbit_eV": 1.43}, "structure": {"cell": {"a": 5.506, "c": 8.797}, "sites": [["Cs", "2g", 0, 0.5, 0.3676], ["Sr", "1a", 0, 0, 0], ["Yb", "1b", 0.5, 0.5, 0], ["Sb", "2g", 0, 0.5, 0.8075]], "relaxed_in": "r²SCAN+rVV10", "starting_structure": "a calculated one from the Open Quantum Materials Database"}, "ground_state": {"method": "r²SCAN+rVV10", "program": "dft", "energy_above_hull_meV_per_atom": 18, "band_gap_eV": 0.24, "band_gap_with_spin_orbit_eV": 0.0, "magnetic_order": "none"}, "notes_on_the_results": {"notes": ["The remaining notes are on the crystal's structure and ground state.", "Spin–orbit coupling takes the ground state's density of states at the Fermi level from 0.00 to 2.12 per eV per atom."]}, "run_times": {"this_property": ["HSE06 single point with band energies, 2 runs (6 atoms): 70 s (32 k-points, bands at 2 k-points) and 2.3 min (75 k-points, bands at 7 k-points) on 16 vCPUs (Intel Xeon).", "HSE06+SOC single point with band energies (6 atoms, 75 k-points, bands at 2 k-points): 5.7 min on 32 vCPUs (Intel Xeon).", "Together these used 3.9 vCPU-hours."]}}